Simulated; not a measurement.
{"formula": "Hf3Fe8Ge", "space_group": "R3m", "property": "plasma frequency and Fermi velocity", "method": {"name": "r²SCAN", "program": "The DFT code and BoltzTraP2 26.3.1", "known_error": "In our tests on 28 metals, its plasma frequencies missed the measured ones by 13% in the median and were mostly too high, most of all in the magnets Fe and FeSn, at 1.7 and 2.6 times the measured."}, "notes": ["BoltzTraP2 interpolated the bands from 968 irreducible k-points. The sums over the Fermi surface are at 300 K, without spin–orbit coupling. The plasma frequency is Drude's, unscreened. All electrons are taken to have one mean free path λ, which isn't calculated. Correlations that make electrons heavier are left out.", "These are the figures of the magnetic order that is given, and can change much with that order.", "The remaining notes are on the crystal's structure and ground state.", "r²SCAN puts the magnetic metals Cr, Fe and Co too low in energy beside many of their compounds, so one that has been made can seem unstable, most of all where that element is among its competing phases.", "r²SCAN can give a metal moments that are too large, or that the real one lacks, and can choose the wrong order."], "structure": {"cell": {"a": 4.928, "c": 24.026}, "sites": [["Hf", "3a", 0, 0, 0], ["Hf", "3a", 0, 0, 0.1273], ["Hf", "3a", 0, 0, 0.5065], ["Fe", "3a", 0, 0, 0.3145], ["Fe", "3a", 0, 0, 0.8149], ["Fe", "9b", 0.1664, 0.8336, 0.398], ["Fe", "9b", 0.1675, 0.8325, 0.8983], ["Ge", "3a", 0, 0, 0.6306]], "relaxed_in": "r²SCAN", "starting_structure": "a calculated one from the Alexandria database"}, "values": {"plasma_frequency_eV": 2.3, "rms_fermi_velocity_1e5_m_per_s": 2.8, "resistivity_times_mean_free_path_1e-16_ohm_m2": 28.0, "lowest_plasma_frequency_eV": 2.24, "highest_plasma_frequency_eV": 2.41, "resistivity_times_mean_free_path_along_best_axis_1e-16_ohm_m2": 26.0, "resistivity_times_mean_free_path_along_worst_axis_1e-16_ohm_m2": 29.1, "spin_polarisation_of_current_percent": 25}, "ground_state": {"method": "r²SCAN", "program": "dft", "energy_above_hull_meV_per_atom": 91, "magnetic_order": "ferrimagnetic"}, "notes_on_the_results": {"notes": ["The plasma frequency is 2.24 eV in the ab plane and 2.41 along c, with a root mean square of 2.30.", "The resistivity times λ is 29.1 × 10⁻¹⁶ Ω m² in the ab plane and 26.0 along c, with a harmonic mean of 28.0.", "The mean plasma frequency is 1.82 eV for the majority spin and 1.41 eV for the minority spin, which add in squares. In these sums the two spins have 0.18 and 0.18 states per eV and atom, with root-mean-square velocities of 3.10 and 2.44 × 10⁵ m/s. With one relaxation time, the current's spin polarisation is 25%, in favour of the majority spin."]}, "run_times": {"this_property": ["r²SCAN single point with band energies, 9 runs (12 atoms, 512 k-points, spin-polarised): from 26 s (bands at 58 k-points) to 87 s (bands at 320 k-points) on 16 vCPUs (AMD EPYC), summing to 9.3 min.", "BoltzTraP2, band interpolation and Boltzmann transport, 4 runs (12 atoms, 14 bands): from 5 s (132 irreducible k-points) to 14 s (968 irreducible k-points) on 4 vCPUs (AMD EPYC), summing to 33 s.", "Together these used 2.5 vCPU-hours."]}}